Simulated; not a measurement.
{"formula": "K3PuO4", "space_group": "Cmmm", "property": "refractive index and optical absorption", "method": {"name": "r²SCAN by independent particles, moved to HSE06's gap, without excitons, local fields, phonons or spin–orbit coupling", "program": "dft", "known_error": "We have no test on magnets, and in our tests on 54 other crystals with direct gaps over 1.2 eV, it missed the refractive index measured below the gap by 3% on average."}, "notes": ["Spin–orbit coupling, which is left out, splits a partly filled f shell, and may change the gap and this spectrum markedly.", "The onsets share the error of HSE06's gap. We have no test on such magnets, and in our tests on four magnetic dioxides of actinides HSE06 missed the measured gap by 0.3 eV on average.", "The remaining notes are on the crystal's structure and ground state.", "A partly filled 5f shell has several states in r²SCAN, and a calculation can end in one that is up to 0.1 eV per atom above the lowest, with another gap and another ranking of the magnetic orders.", "r²SCAN puts the filled 5f levels of plutonium too high and the empty ones too low, so the real gap may be much wider than r²SCAN's, as it was by 1.5 to 2 eV in our tests of three dioxides.", "r²SCAN can choose the wrong magnetic order, or give one to a crystal that really has none."], "caution": "Some of these results are doubtful; see the notes after them.", "values": {"refractive_index_at_long_wavelengths": 1.8, "electronic_permittivity": 3.22, "refractive_index_at_589_nm": 1.83, "refractive_index_at_589_nm_by_polarisation": {"along a": 1.72, "along b": 1.93, "along c": 1.84}, "birefringence_at_long_wavelengths": 0.192, "birefringence_at_589_nm": 0.206, "abbe_number": 32, "onset_of_direct_absorption_at_1_per_μm_eV": 3.46, "onset_above_band_gap_eV": 0.34, "onset_of_direct_absorption_at_10_per_μm_eV": 4.75, "direct_absorption_at_589_nm_per_μm": 0, "efficiency_of_an_ideal_solar_cell_0.5_μm_thick_by_direct_absorption_percent": 0.4}, "structure": {"cell": {"a": 7.325, "b": 10.785, "c": 3.561}, "sites": [["K", "2a", 0, 0, 0], ["K", "4f", 0.25, 0.25, 0.5], ["Pu", "2b", 0.5, 0, 0], ["O", "4h", 0.2958, 0, 0.5], ["O", "4i", 0, 0.3192, 0]], "relaxed_in": "r²SCAN", "starting_structure": "a calculated one from the Open Quantum Materials Database"}, "ground_state": {"method": "r²SCAN", "program": "dft", "energy_above_hull_meV_per_atom": 0, "magnetic_order": "antiferromagnetic"}, "notes_on_the_results": {"notes": ["Every transition is moved up by 1.87 eV, which makes the least direct gap 3.15 eV, as in HSE06. The band gap in HSE06 is 3.12 eV, and without phonons nothing is absorbed between the two.", "The transition across r²SCAN's least direct gap is forbidden or nearly so: its Kane energy 2|p|²/m is under 0.01 eV. No transition at that point up to 3.0 eV higher has a mean Kane energy of 1 eV.", "Direct absorption that is under 1 per μm, but can still matter in a thick piece, begins at the least direct gap of 3.15 eV.", "Some polarisation reaches 1 per μm at 3.43 eV, and each has done so by 4.41 eV. But they don't all reach it at once until 4.65 eV. By axis, it is first reached at 4.40 eV along a, 4.41 eV along b and 3.43 eV along c.", "Up to 10 eV, the mean ε₂, smoothed by 0.1 eV, has 5 peaks, of which the lowest in energy and the most prominent are 0.94 at 4.8 eV, 1.9 at 5.5 eV, 6.7 at 8.2 eV and 2.9 at 9.6 eV.", "Sunlight (AM1.5G) offers 1.3 mA/cm² above the band gap of 3.12 eV, of which a film 500 nm thick on a mirror, with no reflection at its front, absorbs 0.2. With only the radiative loss of a perfect absorber with that gap, a film's efficiency would be 0.4%. That is as uncertain as the absorption near the edge.", "The shift exceeds the gap that it corrects, so the strength of the absorption near the edge is uncertain. Where that absorption is strong, the index is uncertain too, even at long wavelengths. In a magnet one shift for all transitions is crude, and those within an ion's own shell, which colour many such crystals, are missing. With Pu, spin–orbit coupling could lower the edge by anything from almost nothing to about 1.2 eV, and no value from this spectrum is corrected for that. If p, d or f levels of Pu form a band edge, spin–orbit coupling mixes them, which can brighten a weak or forbidden transition, though not one that parity forbids, and can shrink the spread between polarisations. r²SCAN misplaces the f levels of Pu, so the transitions from or to them are unreliable.", "The remaining notes are on the crystal's structure and ground state.", "The ground state's moments on plutonium are the spins alone, without the orbital moments that spin–orbit coupling brings. The real moments on plutonium, and their order, may be quite different, or they may vanish."]}, "run_times": {"this_property": ["HSE06 single point with band energies, 2 runs (16 atoms, 36 k-points, bands at 3 k-points, spin-polarised): 2.0 to 3.2 min each on 16 vCPUs.", "PBEsol+U single point, 2 runs (16 atoms, 8 k-points, spin-polarised): 4 to 10 s each on 4 vCPUs.", "PBEsol+U search for the lowest filling of the orbitals (16 atoms, 8 k-points, spin-polarised, light settings): 30 s on 4 vCPUs (Intel Xeon).", "r²SCAN single point with independent-particle optics, 2 runs (16 atoms, 144 k-points, spin-polarised): 10 s (1 k-point for the optics, 46 empty bands) and 11 min (81 empty bands, k·p interpolation between the k-points) on 16 vCPUs.", "Together these used 4.3 vCPU-hours."]}}